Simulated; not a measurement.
{"series": "Defects on a site of Fe in bcc Fe", "what_changes": "the guest", "about": "These values are gathered from the members' own records, and the series may have further members that aren't given here. A pair of members is compared in the methods that have both. The methods disagree on it if two put it in opposite orders, each by more than any stated margin, and it's otherwise too close to tell if one is within that margin. Signs are counted likewise. A percentage is null where the mean size is within the margin. Agreement between methods doesn't show that they're right.", "quantities": [{"quantity": "the relaxation volume, in Å³", "methods_and_checks": ["Plane-wave PAW DFT, from supercells' stresses, with each method on its own lattice. On about 4×4×4 k-points the main method (PBEsol, or RPBE in Fe, Co and Ni) missed 63 measured volumes of solutes and vacancies in elemental metals by just over 25% of their mean size on average, with every clear sign right, which narrowly fails a mark that was set beforehand. It was worst in iron and for both vacancies that were checked, whose contractions came out about twice the measured ones. No compound was checked. The series' departures from straight lines depend on the k-mesh, and are unsure."], "members": [{"member": "Ag on a site of Fe", "RPBE": 12.0, "PBEsol": 6.2}, {"member": "Al on a site of Fe", "RPBE": 4.1, "PBEsol": 1.5}, {"member": "Au on a site of Fe", "RPBE": 13.0, "PBEsol": 8.2}, {"member": "Be on a site of Fe", "RPBE": -1.1, "PBEsol": -3.4}, {"member": "Cd on a site of Fe", "RPBE": 11.9, "PBEsol": 7.3}, {"member": "Co on a site of Fe", "RPBE": 1.4, "PBEsol": 0.8}, {"member": "Cr on a site of Fe", "RPBE": 3.3, "PBEsol": 1.4}, {"member": "Cu on a site of Fe", "RPBE": 3.4, "PBEsol": 0.5}, {"member": "Ga on a site of Fe", "RPBE": 5.1, "PBEsol": 1.9}, {"member": "Ge on a site of Fe", "RPBE": 5.0, "PBEsol": 2.1}, {"member": "Hf on a site of Fe", "RPBE": 10.5, "PBEsol": 9.1}, {"member": "In on a site of Fe", "RPBE": 12.3, "PBEsol": 8.2}, {"member": "Ir on a site of Fe", "RPBE": 6.9, "PBEsol": 6.0}, {"member": "Li on a site of Fe", "RPBE": 1.4, "PBEsol": -1.4}, {"member": "Mg on a site of Fe", "RPBE": 6.9, "PBEsol": 3.4}, {"member": "Mn on a site of Fe", "RPBE": 3.9, "PBEsol": -0.2}, {"member": "Nb on a site of Fe", "RPBE": 8.2, "PBEsol": 7.3}, {"member": "Ni on a site of Fe", "RPBE": 3.7, "PBEsol": 1.2}, {"member": "P on a site of Fe", "RPBE": 0.8, "PBEsol": -1.2}, {"member": "Pd on a site of Fe", "RPBE": 9.4, "PBEsol": 6.4}, {"member": "Pt on a site of Fe", "RPBE": 9.5, "PBEsol": 7.5}, {"member": "Re on a site of Fe", "RPBE": 5.7, "PBEsol": 5.2}, {"member": "Rh on a site of Fe", "RPBE": 6.6, "PBEsol": 5.4}, {"member": "Ru on a site of Fe", "RPBE": 5.1, "PBEsol": 4.5}, {"member": "S on a site of Fe", "RPBE": 3.1, "PBEsol": -0.2}, {"member": "Sb on a site of Fe", "RPBE": 11.7, "PBEsol": 9.0}, {"member": "Sc on a site of Fe", "RPBE": 8.2, "PBEsol": 6.6}, {"member": "Si on a site of Fe", "RPBE": 1.6, "PBEsol": -0.4}, {"member": "Sn on a site of Fe", "RPBE": 12.2, "PBEsol": 8.7}, {"member": "Ta on a site of Fe", "RPBE": 8.1, "PBEsol": 7.4}, {"member": "Ti on a site of Fe", "RPBE": 4.4, "PBEsol": 3.7}, {"member": "W on a site of Fe", "RPBE": 6.6, "PBEsol": 6.0}, {"member": "Y on a site of Fe", "RPBE": 15.8, "PBEsol": 12.6}, {"member": "Zn on a site of Fe", "RPBE": 4.3, "PBEsol": 1.4}, {"member": "Zr on a site of Fe", "RPBE": 11.3, "PBEsol": 9.7}, {"member": "a vacancy of Fe", "RPBE": -1.6, "PBEsol": -4.2}, {"member": "vanadium on a site of Fe", "RPBE": 3.1, "PBEsol": 2.1}], "agreement": {"margin": 0.7, "PBEsol against RPBE": {"on_each_member's_sign": {"agree": 31, "disagree": 2, "too_close_to_tell": 4}, "on_each_pair's_order": {"agree": 542, "disagree": 18, "too_close_to_tell": 106}, "mean_difference": -2.36, "mean_absolute_difference_as_percent_of_the_mean_size": 36.0, "mean_absolute_difference_in_changes_between_members_as_percent_of_their_mean_size": 30.9}}}]}